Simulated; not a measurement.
{"formula": "SrNi3Rh4O12", "space_group": "Im-3", "property": "optical response and colour of a metal", "method": {"name": "r²SCAN+U (U = 2.4 eV on Ni)", "program": "dft", "known_error": "In our tests on 21 metals, its reflectance near 633 nm missed the measured one by 4 percentage points in the median, but by 19 to 28 in copper, TiN and AuAl₂, and in an earlier test by 38 in VN."}, "notes": ["The spectrum is that of independent particles, without local fields or spin–orbit coupling. The free electrons' damping isn't calculated, but taken as 0.1 eV. The transitions between bands are smeared by 0.1 eV, and their lifetimes, which would smooth peaks and dips, are left out.", "A reflectance is a flat surface's at normal incidence, and the colour is that of its mirror reflection in daylight. They and ε are means over polarisations. The film is free-standing and has that mean ε, and the sunlight is AM1.5G. The sphere is far smaller than the wavelength, and a value for a range is a mean over photon energy.", "These are the figures of the magnetic order that is given, and can change much with that order. The plasma energy and colour can be far off if the moments are false.", "The lowest plasmon is taken as the first energy at which ε₁ rises through zero with an ε₂ under 2, or under 5 if that zero is sharp.", "The remaining notes are on the crystal's structure and ground state.", "r²SCAN+U can choose the wrong magnetic order, or give one to a crystal that really has none."], "caution": "The crystal's structure or ground state is in some doubt; see the notes after the results.", "values": {"unscreened_plasma_energy_of_free_electrons_eV": 1.86, "lowest_plasmon_eV": null, "interband_onset_eV": null, "reflectance_percent": {"450 nm": 30, "550 nm": 31, "633 nm": 30, "650 nm": 30}, "permittivity_at_633_nm": {"ε1": 8.0, "ε2": 6.3}, "interband_ε2": {"0.5 eV": 24, "0.75 eV": 8.3, "1 eV": 6.5, "1.25 eV": 2.3, "1.5 eV": 2.3, "2 eV": 6.3, "3 eV": 7.6, "5 eV": 5.7}, "colour_CIELAB": {"L*": 63, "a*": -2, "b*": 0, "C*": 2}, "sunlight_absorbed_by_an_opaque_piece_percent": 67, "daylight_through_a_10_nm_film_percent": 48, "absorption_of_a_small_sphere_in_water_um2_per_um3": {"400 to 700 nm": 13, "700 to 1350 nm": 9.9}, "mean_interband_ε2_from_800_to_2500_nm": 6.9}, "structure": {"cell": {"a": 7.464}, "sites": [["Sr", "2a", 0, 0, 0], ["Ni", "6b", 0, 0.5, 0.5], ["Rh", "8c", 0.25, 0.25, 0.25], ["O", "24g", 0, 0.1777, 0.3117]], "relaxed_in": "r²SCAN+U (U = 2.4 eV on Ni)", "starting_structure": "a calculated one from the Open Quantum Materials Database"}, "ground_state": {"method": "r²SCAN+U", "program": "dft", "energy_above_hull_meV_per_atom": 87, "magnetic_order": "ferrimagnetic", "kind_of_order_is_decided_in_this_method": false}, "notes_on_the_results": {"notes": ["The mean ε₁ first rises through zero at 1.19 eV, but with an ε₂ of 3.1 that is too damped to count as a plasmon. With such a loss a zero counts only if its width is under a fifth of its energy, and this one's width is 0.28 eV, which depends on the assumed damping. The mean ε has no plasmon up to 24 eV.", "Up to 8 eV, the mean ε₂ of the transitions between bands has local peaks of 8.1 at 2.4 eV and 7.3 at 4.6 eV. It is already over 1 at 0.3 eV, the lowest energy that is looked at, so no onset is given.", "Between 0.5 and 5 eV, a small sphere of it in water absorbs with its most prominent peak at 1.12 eV, where its cross-section for each volume is 22 μm² per μm³ and ε is −1.5 + 4.4i. By 5 eV that cross-section has risen further, to 53. The sphere's plasmon needs ε₁ near −3.5 and a small ε₂.", "The remaining notes are on the crystal's structure and ground state.", "The magnetic order is undecided, since the lowest states are too close to rank with confidence.", "The crystal comes out as a metal with its U, which suits insulators: a U favours moments, and an order of charges or orbitals that would open a gap can be missed.", "The ground state leaves out spin–orbit coupling, which is strong on Rh, and can change or remove the moments, and with them the order and any gap."]}, "run_times": {"this_property": ["r²SCAN+U single point with independent-particle optics (20 atoms, 8×8×8 k-mesh, 214 bands, k·p interpolation between the k-points, spin-polarised): 81 s on 16 vCPUs (Intel Xeon)."]}}